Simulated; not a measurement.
{"formula": "BaCuZn", "space_group": "C2/m", "property": "relaxed structure and formation energy", "method": {"name": "r²SCAN", "program": "dft", "known_error": "On alloys and other crystals with few anions or none in our tests, it missed measured formation enthalpies by 0.05 eV per atom and volumes by 1.5% on average. Its competing phases and elements may have used any of our builds. Put on one zero, their energies agreed within 0.13 meV per atom in nine of ten, but about one magnetic run in fifty ended in another state."}, "notes": ["The hull is built from a list of measured and predicted phases of these elements, in the same method. Most of those were relaxed by a learned potential and then loosely by DFT, which in a few left the potential's cell as it was.", "In our tests the cohesive energies of 22 transition metals missed by 0.4 eV per atom on average, and a compound carries its elements' errors in proportion.", "The states at the Fermi level are averaged over about 0.1 eV.", "The formation energy is relative to bcc Ba, fcc Cu and hcp Zn."], "caution": "Some of these results are doubtful; see the notes after them.", "structure": {"cell": {"a": 11.727, "b": 4.234, "c": 7.353, "beta": 124.41}, "sites": [["Ba", "4i", 0.0747, 0, 0.2996], ["Cu", "4i", 0.3711, 0, 0.3107], ["Zn", "4i", 0.2636, 0, 0.9014]], "relaxed_in": "r²SCAN", "before_relaxation": {"source": "a guess, made by putting other elements into a known structure and scaling its cell", "space_group": "C2/m", "cell": {"a": 11.152, "b": 4.834, "c": 7.685, "beta": 133.11}, "sites": [["Ba", "4i", 0.0502, 0, 0.3038], ["Cu", "4i", 0.3281, 0, 0.2639], ["Zn", "4i", 0.3417, 0, 0.897]]}}, "values": {"formation_energy_eV_per_atom": -0.102, "energy_above_hull_meV_per_atom": 48, "cohesive_energy_eV_per_atom": 2.57, "band_gap_eV": 0.0, "states_at_fermi_level_per_eV_per_atom": 0.6, "unenhanced_sommerfeld_coefficient_mJ_per_K2_per_mol_of_atoms": 1.42, "density_g_per_cm3": 5.87, "volume_Å3_per_atom": 25.1, "magnetic_order": "none", "dimensions_of_bonding": 3, "is_polar": false, "nearest_neighbours_Å": {"Cu–Zn": 2.52, "Ba–Cu": 3.23}, "neighbours": {"Ba": "5 Cu (2 at 3.23, 2 at 3.32 and 1 at 3.43 Å), 6 Zn (1 at 3.36, 3 at 3.66 and 2 at 3.78 Å) and 3 Ba (1 at 3.71 and 2 at 4.05 Å)", "Cu": "3 Zn (1 at 2.52 and 2 at 2.57 Å), 1 Cu at 2.72 Å and 5 Ba (2 at 3.23, 2 at 3.32 and 1 at 3.43 Å)", "Zn": "3 Cu (1 at 2.52 and 2 at 2.57 Å), 2 Zn at 2.69 Å and 6 Ba (1 at 3.36, 3 at 3.66 and 2 at 3.78 Å)"}, "lowest_mixture_of_other_formulas": [{"formula": "BaCu2Zn", "space_group": "R-3m", "share_of_atoms": 0.533, "formation_energy_eV_per_atom": -0.129, "structure_is_from": "Alexandria"}, {"formula": "BaCuZn2", "space_group": "P2_1/m", "share_of_atoms": 0.267, "formation_energy_eV_per_atom": -0.194, "structure_is_from": "Alexandria"}, {"formula": "Ba2Zn", "space_group": "I4/mmm", "share_of_atoms": 0.2, "formation_energy_eV_per_atom": -0.149, "structure_is_from": "the Materials Project"}], "energy_above_that_mixture_meV_per_atom": 48}, "notes_on_the_results": {"notes": ["DFT reaches this structure both by itself and after a learned potential has taken the relaxation's first steps. No distortion of lower symmetry was looked for, except any that an order of spins or orbitals brings, so the crystal may be unstable against one.", "The crystal's relaxation moved far from the starting structure.", "Another structure of this formula, one from Alexandria in space group P-6m2, lies 10 meV per atom above the crystal.", "No lower state came from starting with parallel spins."]}, "run_times": {"relaxation_and_ground_state": ["The learned potential PET-MAD, first guess at the structure, which DFT may not use (6 atoms): 12 s on 4 vCPUs (AMD EPYC).", "r²SCAN single point, 6 runs (6 atoms): from 11 s (240 k-points, light settings) to 36 s (240 k-points, spin-polarised, light settings) on 4 vCPUs (Intel Xeon), summing to 2.4 min.", "r²SCAN relaxation, 3 runs (6 atoms): from 8 s (240 k-points, 4 steps) to 14 s (288 k-points, 8 steps) on 16 vCPUs, summing to 35 s.", "r²SCAN relaxation, 2 runs (6 atoms): 17 s (108 k-points, 4 steps) and 31 s (96 k-points, 12 steps) on 4 vCPUs (Intel Xeon).", "r²SCAN single point with band energies (6 atoms, 288 k-points, bands at 404 k-points): 9 s on 16 vCPUs (AMD EPYC).", "Together these used 25 vCPU-minutes."]}}